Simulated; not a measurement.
{"step": "SiHBr3* → SiBr3* + H*", "face": "ScSi(010)", "about": "Part of a network of reactions for the thermal atomic layer deposition of ScSi on itself. The slab was cut from the crystal at rev-vdW-DF2's lattice (a = 3.975, b = 9.870, c = 3.658 Å), and is 7.6 Å thick, with its lowest 50% of atoms held and Sc and Si outermost. In rev-vdW-DF2 it had the lowest surface energy of 26 endings of 9 low-index faces that aren't polar, each in its smallest cell, at chemical potentials midway between those of the film's equilibria with its two neighbouring solids. In rev-vdW-DF2's tests of this slab with Cl, CO and an adatom, a finer k-mesh than the energies' moved an energy of adsorption by up to 0.01 eV (0.6%), a wider cell (where the site was the same) by 0.007 eV (0.3%), and more held layers by 0.02 eV (1.1%), where the percentages are of those energies' mean size. Its low work function can bring the program's warning of density in the vacuum, but 7.5 Å more vacuum moved the energies of HN(CH₃)₂, CH₃ and Br by at most 0.001 eV (0.1% of their binding).", "method": "Plane-wave PAW DFT in our DFT code. rev-vdW-DF2 made the structures and vibrations, from starts that learned potentials proposed, and r²SCAN+rVV10, optB88-vdW and RPBE are single points on those structures. optB88-vdW is close kin to rev-vdW-DF2, so their agreement shows little, and RPBE has no dispersion, so it binds large fragments too weakly. A star marks what is adsorbed. Each fragment is alone in its cell on a clean face, where a film that grows is crowded and rough. Energies are electronic, with no zero-point energy unless they say so. The slab is Sc32Si32, with its lowest 32 atoms held, in a cell of 1.16 nm² by 27.5 Å, with a dipole correction. Its k-mesh is 2×2 shifted for structures and 3×3 for energies, which are extrapolated from a Gaussian smearing of 0.2 eV. Each energy had a search for lower electronic states. rev-vdW-DF2's also tested for a magnet, and the other methods have spin only where it found one. Reactants and products are each at their lowest found, and apart, from runs that aren't among those timed here. For a metal complex that any cycle doses, a whole silane, H2, O2, O3 and N2O, that is only among the forms in which it lands from the gas.", "search": "The learned potential PET-MAD began 36 scans and 80 guesses with the bonds half made, and refined the lowest. Another learned potential climbed from 32 copies of the lowest tops.", "known_errors": ["Against 9 binding energies of H, O and small molecules on Ru, Rh and Ir, derived from measurements, the mean absolute error was 0.33 eV (29% of the mean size) in rev-vdW-DF2, 0.49 (43%) in r²SCAN+rVV10, 0.33 (29%) in optB88-vdW and 0.29 (25%) in RPBE. In rev-vdW-DF2, all of them were too strong. RPBE's error is mostly that of NH₃ and two alkanes, which it binds too weakly or not at all. In rev-vdW-DF2, 7 differences between them of over 0.2 eV (0.61 on average) were 25% off, and 100% had the right sign. So rev-vdW-DF2 missed our pass mark (0.2 eV and 25%, with differences under 50% off and 85% right in sign). Trends between faces are barely tested. No measured case had a halogen, a precursor or a large ligand, or was on Mo or a compound.", "A random 162 steps were searched again on PET-MAD alone, about three times as hard and from another seed. In rev-vdW-DF2 its top was over 0.1 eV lower (about 14% of a typical barrier) in 24, and that much higher in 11. Only 10 of the lower ones were converged saddles that lead to the products, and those were at most 0.5 eV lower.", "As a test of the program alone, VASP made r²SCAN+rVV10 single points on the same structures for 1099 steps of smaller fragments without spin. Its barriers differed from our DFT code's by a mean 0.004 eV (0.6% of their mean size), and by at most 0.03."], "outcome": "Its barrier is unknown, which doesn't show that the step is slow. DFT converged no saddle on the lowest proposed path, and gave no sound estimate of its top.", "notes": ["SiHBr3* has no energy, as it relaxed to SiHBr2* + Br*."], "run_times": ["a search for a fragment's poses with the learned potential PET-MAD (69 atoms): 747 s on 16 vCPUs (Intel Xeon).", "a search for a step's saddles with the learned potential PET-MAD (69 atoms): 4,288 s on 16 vCPUs (Intel Xeon).", "rev-vdW-DF2 search for a saddle and its ends in our DFT code, with the learned potential PET-MAD choosing the steps (69 atoms): 6,251 s on 16 vCPUs (Intel Xeon).", "rev-vdW-DF2 relaxation of a slab in our DFT code (64 atoms): 66 s on 16 vCPUs (Intel Xeon).", "rev-vdW-DF2 single point on a slab in our DFT code, with a search for lower electronic states, 2 runs (64 atoms): 44 to 457 s each on 16 vCPUs (Intel Xeon).", "r²SCAN+rVV10 single point on a slab in our DFT code, with a search for lower electronic states (64 atoms): 309 s on 16 vCPUs (Intel Xeon).", "optB88-vdW single point on a slab in our DFT code, with a search for lower electronic states (64 atoms): 57 s on 16 vCPUs (Intel Xeon).", "RPBE single point on a slab in our DFT code, with a search for lower electronic states (64 atoms): 38 s on 16 vCPUs (AMD EPYC).", "searches for saddles and their ends with a learned potential, and not DFT (69 atoms): 18 s on one shared H100.", "rev-vdW-DF2 relaxation of a held top in our DFT code, with the learned potential PET-MAD choosing the steps (69 atoms): 207 s on 16 vCPUs (Intel Xeon)."]}